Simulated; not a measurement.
{"formula": "RbH2I3O9", "space_group": "P1", "property": "surface energy and band edges", "of": {"face": "(-1 1 1)", "terminations": ["O, with half a plane of O at 0.42 Å and IO at 0.86 Å beneath it as cut", "O, with half a plane of O at 0.30 Å, H at 0.62 Å and IO at 0.83 Å beneath it as cut"]}, "method": {"name": "r²SCAN on a slab", "program": "dft"}, "notes": ["The cut isn't flat, but goes round some atoms.", "The slab's two sides differ, so its energy and stress are their means, and any pair of numbers is in the order of the terminations.", "The slab is bare and stoichiometric. A learned potential (PET-OMat) chose its cut.", "The values leave out spin–orbit coupling.", "The remaining notes are on the crystal's structure and ground state.", "The gap in r²SCAN is typically 20 to 30% too narrow, by our tests."], "caution": "Some of these results are doubtful; see the notes after them.", "structure": {"cell": {"a": 7.482, "b": 7.591, "c": 8.245, "alpha": 77.96, "beta": 85.04, "gamma": 82.76}, "sites": [["Rb", "1a", 0, 0, 0], ["Rb", "1a", 0.2767, 0.63, 0.3044], ["H", "1a", 0.1271, 0.8703, 0.6398], ["H", "1a", 0.1652, 0.3113, 0.6815], ["H", "1a", 0.5654, 0.2275, 0.4782], ["H", "1a", 0.7156, 0.4057, 0.8189], ["I", "1a", 0.2992, 0.5148, 0.8151], ["I", "1a", 0.4918, 0.1343, 0.2321], ["I", "1a", 0.5409, 0.9434, 0.8007], ["I", "1a", 0.7482, 0.6876, 0.4878], ["I", "1a", 0.7844, 0.5016, 0.0652], ["I", "1a", 0.9771, 0.1483, 0.4664], ["O", "1a", 0.0022, 0.5773, 0.0563], ["O", "1a", 0.0472, 0.355, 0.5002], ["O", "1a", 0.1034, 0.0015, 0.6488], ["O", "1a", 0.1792, 0.6534, 0.6457], ["O", "1a", 0.2297, 0.287, 0.7861], ["O", "1a", 0.2734, 0.0584, 0.2426], ["O", "1a", 0.3763, 0.7886, 0.9009], ["O", "1a", 0.4482, 0.2426, 0.4249], ["O", "1a", 0.4534, 0.3532, 0.0944], ["O", "1a", 0.5212, 0.4798, 0.7162], ["O", "1a", 0.5509, 0.851, 0.4999], ["O", "1a", 0.5955, 0.0179, 0.985], ["O", "1a", 0.6788, 0.6124, 0.308], ["O", "1a", 0.7409, 0.7832, 0.7954], ["O", "1a", 0.7581, 0.1626, 0.5759], ["O", "1a", 0.8251, 0.2812, 0.2043], ["O", "1a", 0.8308, 0.3875, 0.8754], ["O", "1a", 0.9103, 0.8381, 0.3819]], "relaxed_in": "r²SCAN", "starting_structure": "a measured one from the Crystallography Open Database", "slab": {"atoms": 150, "thickness_A": 22.0, "surface_cell": {"a": 9.97, "b": 11.31, "gamma": 65.7}}}, "values": {"mean_surface_energy_J_per_m2": null, "ionisation_energy_eV": null, "electron_affinity_eV": null}, "ground_state": {"method": "r²SCAN", "program": "dft", "energy_above_hull_meV_per_atom": 0, "magnetic_order": "none"}, "notes_on_the_results": {"notes": ["As cut, the slab has an electric field inside, from a polar cut or from charge that passes between its sides, and it wasn't relaxed. Another termination of this face needn't have one. Such a field tilts a slab's levels, and makes its energy depend on its thickness. So its figures are unreliable, and none is given as a value.", "The cut breaks 7.8 Rb–O (3.05 to 3.35 Å) and 1.9 I–O (2.37 to 2.42 Å) bonds per nm², besides 1.0 H–O (1.63 Å) contacts, for the two new faces together."], "on_the_method": {"known_error": "None applies, since it gives no value."}}, "run_times": {"this_property": ["The learned potential PET-OMat, first guess at the structure, which DFT may not use (30 atoms): 16 s on 4 vCPUs (AMD EPYC).", "The learned potential PET-OMat, screening and relaxations of candidate slabs, 6 runs: from 3.6 min (at most 128 atoms, 1 face) to 21 min (at most 128 atoms, 13 faces) on 16 vCPUs (AMD EPYC), summing to 50 min.", "r²SCAN single point, 27 runs: from 10 s (30 atoms, 3×3×3 k-mesh) to 11 min (180 atoms, 28 k-points, cell with vacuum) on 16 vCPUs, summing to 52 min.", "r²SCAN relaxation in a fixed cell, 4 runs (9 k-points, cell with vacuum): from 57 s (60 atoms, 10 steps) to 2.3 min (90 atoms, 11 steps) on 16 vCPUs (AMD EPYC), summing to 7.3 min.", "r²SCAN single point with band energies, 3 runs: from 11 s (30 atoms, 3×3×3 k-mesh, bands at 1 k-point) to 1.7 min (90 atoms, 9 k-points, bands at 20 k-points, cell with vacuum) on 16 vCPUs (AMD EPYC), summing to 3.3 min.", "r²SCAN single point with band energies (30 atoms, 18 k-points, bands at 1 k-point): 25 s on 4 vCPUs (AMD EPYC).", "HSE06 single point with band energies (30 atoms, 18 k-points, bands at 4 k-points): 58 s on 16 vCPUs (AMD EPYC).", "HSE06 single point, 2 runs (60 atoms, 4 k-points, cell with vacuum): 47 to 62 s each on 16 vCPUs (AMD EPYC).", "Together these used 31 vCPU-hours.", "These runs were for 10 cuts of its faces together."]}}